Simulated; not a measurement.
{"formula": "NaAg2SnF8", "space_group": "P2/m", "property": "altermagnetism and spin splitting", "method": {"name": "r²SCAN+rVV10", "program": "dft", "known_error": "Its classing of a given order agreed with a second analysis for all 137 antiferromagnets in our tests, so it is as sure as the calculated order and structure."}, "notes": ["The values leave out spin–orbit coupling.", "The remaining notes are on the crystal's structure and ground state.", "r²SCAN+rVV10 can choose the wrong magnetic order, or give one to a crystal that really has none."], "caution": "The crystal's structure or ground state is in some doubt; see the notes after the results.", "structure": {"cell": {"a": 4.796, "b": 7.002, "c": 5.258, "beta": 96.38}, "sites": [["Na", "1a", 0, 0, 0], ["Ag", "2l", 0.5, 0.2464, 0.5], ["Sn", "1b", 0, 0.5, 0], ["F", "2m", 0.3851, 0, 0.2637], ["F", "2n", 0.364, 0.5, 0.2301], ["F", "4o", 0.1212, 0.2929, 0.7858]], "relaxed_in": "r²SCAN+rVV10", "starting_structure": "a calculated one from the Alexandria database"}, "values": {"is_altermagnet": false, "largest_spin_moment_within_a_sphere_μB": 0.3}, "ground_state": {"method": "r²SCAN+rVV10", "program": "dft", "energy_above_hull_meV_per_atom": 51, "magnetic_order": "antiferromagnetic"}, "notes_on_the_results": {"notes": ["In the calculated order, spins are parallel out to 3.45 Å, and opposed in all of the Ag–Ag pairs at 3.55 Å and in all at 4.80 Å. The real crystal's pattern can be another.", "It isn't an altermagnet, since a translation takes one spin's atoms to the other's, which makes the two spins' bands the same at every k-point. None of the orders that were searched is one.", "The remaining notes are on the crystal's structure and ground state.", "The crystal's relaxation moved far from the starting structure.", "Where a spin is spread over several atoms, as here, the gap in r²SCAN+rVV10 was typically about half of HSE06's in our tests."]}}